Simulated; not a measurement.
{"molecule": "NbS", "what": "How niobium monosulfide ionises, takes up an electron and breaks into ions, in the gas", "formula": "NbS", "about": "Each species is calculated as one molecule in vacuum, in its lowest form found. Molecules are chosen to fill series, and some have never been made.", "series": ["The ions of MS, in the gas", "The ions of NbX (X doubly bound), in the gas", "Ions by the loss of S from MS, in the gas", "Ions by the loss of X from NbX (X doubly bound), in the gas"], "method": {"program": "PySCF 2.15.1, with density fitting. Our own code converges most of its orbitals, by direct minimisation, moves the atoms, and does some of its sums in a faster order.", "structures": "Relaxed in ωB97X-D3(BJ) and def2-TZVP (def2-SVP on C and H past 12 atoms), with core potentials beyond Kr, and with diffuse s and p functions for an anion. Differences of its forces gave the harmonic vibrations. Hirshfeld's charges and spins rest on spherical, spin-restricted Hartree–Fock atoms in their ground configurations, with fractional fillings.", "search": "A neutral's shapes, conformers and spins were searched with the learned potential OrbMol-v2, and then with DFT. Each ion was relaxed in its likely spins, first in def2-SVP, from the neutral's structure, from forms that the potential proposed and, with up to 8 atoms, from stretched and bent ones. It's the lowest form that any start reached, even if its bonds changed. Other isomers weren't searched for, and may lie lower.", "energies": "Differences of single points on those structures, with all electrons and scalar relativity (X2C), in x2c-TZVPPall with diffuse s, p and d functions (on H, x2c-TZVPall with a diffuse s). Each electronic state is the lowest found in ωB97X-D3(BJ), and the other methods start from it. Open shells are unrestricted, and so is a singlet where that was found to lower it. The main method is ωB97M-V, whose VV10 term is added after convergence, and B2GP-PLYP is a double hybrid. Each species has the spin that is lowest in ωB97M-V, unless all three other functionals put another lower. PBE0, and r²SCAN more so, tend to spread a hole or an extra electron too widely, which makes such ions too stable. An anion counts only if it holds its electron, in ωB97M-V and at its own structure, since the energy of one that doesn't depends on the basis.", "CCSD(T)": "On BHandHLYP's determinant of the same state, in x2c-QZVPPall with diffuse s to f functions (on H, x2c-TZVPPall with diffuse s and p). The empty orbitals are cut to the natural ones with fillings over about 10⁻⁴, and MP2 adds the rest. The valence is correlated, with the outer core of groups 1 to 12 and the filled d shell of groups 13 and 14. It isn't extrapolated to a complete basis.", "shared_terms": "Every method's value includes the same spin–orbit shift, from two-component X2C with Boettger's screening, in a split-valence basis, with 30% exact and 70% non-collinear Slater exchange, whose spin part is scaled where a transition metal's spin would otherwise change. In tests that scaling itself lowered a state by up to 0.14 eV (2% of an ionisation energy), and which states had it isn't recorded. The shift can also miss much of a degenerate level's lowering, which matters most in small radicals of heavy metals. Adiabatic values and thresholds are for 0 K, with the same unscaled zero-point energies. Vertical ones have none. An affinity is positive where the anion lies below the neutral."}, "checks_against_measurements": ["On 24 measured vertical ionisation energies of transition metals' compounds (d⁰ and d¹⁰ halides and oxides, metallocenes and two carbonyls), ωB97M-V is off by a mean of 0.22 eV (2.3%), which passes the limit of 5% that was set beforehand, as do its trends. It had no case like this one, so this counts as unchecked.", "On 23 measured adiabatic ionisation energies of transition metals' compounds (small oxides, carbonyls, Cp compounds and three monofluorides), ωB97M-V is off by a mean of 0.22 eV (2.9%), which passes the limit of 5% that was set beforehand, as do its trends. It had no case like this one, so this counts as unchecked.", "On 36 measured adiabatic electron affinities of transition metals' compounds (mostly oxides and carbonyls, with only two halides), ωB97M-V is off by a mean of 0.20 eV (9.8%), which passes the limit of 12% that was set beforehand, as do its trends. It had no case like this one, so this counts as unchecked.", "On 14 measured vertical detachment energies (two thirds of them of metal halides' closed-shell anions), ωB97M-V is off by a mean of 0.13 eV (2.7%), but that is too few to judge. It gave no value for 1 more. Its mean signed error is -2.0%, and its largest is 0.22 eV. Its differences between related molecules are 17% off, and 5 of the 5 that are clearly not zero have the right sign. The other methods' mean errors are PBE0-D3(BJ) 11.1% on 14, r²SCAN-D4 15.0% on 14, B2GP-PLYP-D3(BJ) 5.4% on 14, CCSD(T) 1.2% on 14.", "On 16 measured thresholds of dissociative ionisation (of halomethanes, three hydrides and three carbonyls), ωB97M-V is off by a mean of 0.25 eV (2.1%), which passes the limit of 3% that was set beforehand, as do its trends. It had no case like this one, so this counts as unchecked.", "Vertical affinities and the other thresholds have no check of their own."], "check_of_the_search": "120 of these molecules, of up to 25 atoms, were drawn at random and calculated again from other starts, with twice the search. Of 63 main-group ones, 59 kept their ionisation energies and adiabatic affinity within 0.05 eV (about 0.5% of an ionisation energy), and in 1 a value changed by over 0.2 eV or only one search found the ion. Of 57 with a transition metal, 54 kept their ionisation energies and adiabatic affinity within 0.05 eV (about 0.5% of an ionisation energy), and in none a value changed by over 0.2 eV or only one search found the ion.", "check_in_a_second_code": "Psi4 1.11 repeated ωB97M-V's single points for 56 small molecules drawn at random, from its own first guess and with no search for the electronic state. Of 99 adiabatic ionisation energies and affinities, 88 agree within 0.02 eV (about 0.2% of an ionisation energy, or 1% of an affinity), and 9 differ by over 0.1 eV. In 8 of those Psi4's total energies are the higher, as they would be if it stopped in a higher state. The median difference is 0.3 meV. ", "doubts": ["One determinant may give only part of the spin–orbit lowering of the free Nb⁺, so thresholds that produce it may be too high.", "One determinant may give only part of the spin–orbit lowering of the free Nb⁻, so thresholds that produce it may be too high.", "Some of these results are doubtful; see the notes after them."], "ionisation": {"vertical_ionisation_energy": {"eV": {"ωB97M-V": 7.15, "PBE0-D3(BJ)": 7.38, "r²SCAN-D4": 7.58, "B2GP-PLYP-D3(BJ)": 7.25, "CCSD(T)": 7.29}, "agreement": "They agree on its sign, and span 0.43 eV (6% of ωB97M-V's).", "of_which_eV": {"spin–orbit": 0.0}}, "adiabatic_ionisation_energy": {"eV": {"ωB97M-V": 7.13, "PBE0-D3(BJ)": 7.37, "r²SCAN-D4": 7.59, "B2GP-PLYP-D3(BJ)": 7.23, "CCSD(T)": 7.3}, "agreement": "They agree on its sign, and span 0.46 eV (6% of ωB97M-V's).", "of_which_eV": {"zero-point": 0.0, "spin–orbit": 0.0}}, "the_ion's_relaxation_from_the_neutral's_structure_in_ωB97M-V_eV": -0.02, "the_orbital_that_is_emptied_in_ωB97M-V": {"percent_on": {"Nb 5s": 63, "Nb 4d": 28, "S 3p": 5, "beyond the free atoms' filled and partly filled shells": 4}, "rms_radius_Å": 1.9, "without_that_electron_it_is_a": "triplet"}}, "attachment": {"vertical_electron_affinity": {"eV": {"ωB97M-V": 1.24, "PBE0-D3(BJ)": 1.02, "r²SCAN-D4": 0.96, "B2GP-PLYP-D3(BJ)": 1.03, "CCSD(T)": 1.3}, "agreement": "They agree on its sign, and span 0.34 eV (27% of ωB97M-V's).", "of_which_eV": {"spin–orbit": 0.01}}, "adiabatic_electron_affinity": {"eV": {"ωB97M-V": 1.28, "PBE0-D3(BJ)": 1.06, "r²SCAN-D4": 1.01, "B2GP-PLYP-D3(BJ)": 1.07, "CCSD(T)": 1.35}, "agreement": "They agree on its sign, and span 0.34 eV (27% of ωB97M-V's).", "of_which_eV": {"zero-point": 0.0, "spin–orbit": 0.02}}, "anion's_vertical_detachment_energy": {"eV": {"ωB97M-V": 1.31, "PBE0-D3(BJ)": 1.08, "r²SCAN-D4": 1.01, "B2GP-PLYP-D3(BJ)": 1.09, "CCSD(T)": 1.35}, "agreement": "They agree on its sign, and span 0.34 eV (26% of ωB97M-V's).", "of_which_eV": {"spin–orbit": 0.02}}, "the_ion's_relaxation_from_the_neutral's_structure_in_ωB97M-V_eV": -0.03, "the_extra_electron's_orbital_in_the_relaxed_anion_in_ωB97M-V": {"percent_on": {"Nb 5s": 81, "beyond the free atoms' filled and partly filled shells": 13}, "rms_radius_Å": 2.5, "without_that_electron_it_is_a": "quartet"}}, "breaking": {"a_threshold_is": "The least energy that an electron has to bring, for two parts at rest in their lowest forms. An ion can appear later than that, since no barrier or rate of breaking is calculated, and attachment happens only at the molecule's resonances, which aren't calculated either. A negative threshold means that the step gives out energy. To break a bond into neutrals or an ion pair, an electron usually has to excite the molecule first, which can take several eV more than the energy given. Only the breaks that are listed were calculated, and another, such as one within a ligand or the loss of H2 or HX, may need less.", "breaks": [{"parts": [{"species": "Nb", "name": "niobium atom", "spins": {"Nb": "sextet", "Nb⁺": "quintet", "Nb⁻": "quintet"}, "in_ωB97M-V_eV": {"adiabatic ionisation energy": 6.59, "adiabatic electron affinity": 0.7}}, {"species": "S", "name": "sulfur atom", "spins": {"S": "triplet", "S⁺": "quartet", "S⁻": "doublet"}, "in_ωB97M-V_eV": {"adiabatic ionisation energy": 10.38, "adiabatic electron affinity": 2.13}}], "thresholds": [{"bond dissociation energy at 0 K": "NbS → Nb + S", "eV": {"ωB97M-V": 5.17, "PBE0-D3(BJ)": 5.27, "r²SCAN-D4": 5.39, "B2GP-PLYP-D3(BJ)": 5.57, "CCSD(T)": 5.48}, "agreement": "They agree on its sign, and span 0.40 eV (8% of ωB97M-V's).", "of_which_eV": {"zero-point": -0.04, "spin–orbit": -0.01}}, {"dissociative ionisation": "e⁻ + NbS → Nb⁺ + S + 2 e⁻", "eV": {"ωB97M-V": 11.76, "PBE0-D3(BJ)": 12.15, "r²SCAN-D4": 12.46, "B2GP-PLYP-D3(BJ)": 12.23, "CCSD(T)": 12.24}, "agreement": "They agree on its sign, and span 0.70 eV (6% of ωB97M-V's).", "of_which_eV": {"zero-point": -0.04, "spin–orbit": -0.02}, "dissociation_energy_of_NbS⁺_into_these_in_ωB97M-V_eV": 4.63}, {"dissociative ionisation": "e⁻ + NbS → Nb + S⁺ + 2 e⁻", "eV": {"ωB97M-V": 15.56, "PBE0-D3(BJ)": 15.67, "r²SCAN-D4": 15.76, "B2GP-PLYP-D3(BJ)": 15.83, "CCSD(T)": 15.73}, "agreement": "They agree on its sign, and span 0.27 eV (2% of ωB97M-V's).", "of_which_eV": {"zero-point": -0.04, "spin–orbit": -0.01}, "dissociation_energy_of_NbS⁺_into_these_in_ωB97M-V_eV": 8.43}, {"dissociative attachment": "e⁻ + NbS → Nb⁻ + S", "eV": {"ωB97M-V": 4.47, "PBE0-D3(BJ)": 4.78, "r²SCAN-D4": 4.92, "B2GP-PLYP-D3(BJ)": 4.89, "CCSD(T)": 4.63}, "agreement": "They agree on its sign, and span 0.45 eV (10% of ωB97M-V's).", "of_which_eV": {"zero-point": -0.04, "spin–orbit": -0.02}, "dissociation_energy_of_NbS⁻_into_these_in_ωB97M-V_eV": 5.76}, {"dissociative attachment": "e⁻ + NbS → Nb + S⁻", "eV": {"ωB97M-V": 3.05, "PBE0-D3(BJ)": 3.2, "r²SCAN-D4": 3.26, "B2GP-PLYP-D3(BJ)": 3.57, "CCSD(T)": 3.46}, "agreement": "They agree on its sign, and span 0.52 eV (17% of ωB97M-V's).", "of_which_eV": {"zero-point": -0.04, "spin–orbit": -0.03}, "dissociation_energy_of_NbS⁻_into_these_in_ωB97M-V_eV": 4.33}, {"ion pair": "e⁻ + NbS → Nb⁺ + S⁻ + e⁻", "eV": {"ωB97M-V": 9.63, "PBE0-D3(BJ)": 10.08, "r²SCAN-D4": 10.33, "B2GP-PLYP-D3(BJ)": 10.23, "CCSD(T)": 10.22}, "agreement": "They agree on its sign, and span 0.70 eV (7% of ωB97M-V's).", "of_which_eV": {"zero-point": -0.04, "spin–orbit": -0.04}}]}], "notes": ["In ωB97M-V the lowest dissociative ionisation here is e⁻ + NbS → Nb⁺ + S + 2 e⁻, at 11.76 eV. It's the lowest in the other methods too.", "In ωB97M-V the lowest dissociative attachment here is e⁻ + NbS → Nb + S⁻, at 3.05 eV. It's the lowest in the other methods too."]}, "structures": [{"species": "NbS", "spin": "quartet", "⟨S²⟩_in_ωB97M-V": 3.79, "spins_relaxed": ["doublet", "quartet"], "electronic_energies_of_other_low_spins_over_this_one_eV": {"doublet": {"ωB97M-V": 0.41, "PBE0-D3(BJ)": 0.55, "r²SCAN-D4": 0.45, "B2GP-PLYP-D3(BJ)": 0.4, "note": "This is a mixture of spins (⟨S²⟩ is 1.49 in ωB97M-V), so the pure doublet's gap may differ much."}}, "starts_relaxed": {"by the learned potential": 14, "by DFT": 6}, "in_ωB97X-D3(BJ)": {"parts": [{"part": "Nb", "count": 1, "Hirshfeld_charge_e": 0.36, "Hirshfeld_spin": 3.09}, {"part": "S", "count": 1, "distances_Å": {"Nb–S": 2.112}, "Hirshfeld_charge_e": -0.36, "Hirshfeld_spin": -0.09}], "zero_point_energy_eV": 0.036, "harmonic_wavenumbers_cm⁻¹": "588", "atoms_Å": "Nb 0.000 0.000 0.000; S -2.087 0.056 -0.319"}}, {"species": "NbS⁺", "spin": "triplet", "⟨S²⟩_in_ωB97M-V": 2.06, "spins_relaxed": ["singlet", "triplet", "quintet"], "electronic_energies_of_other_low_spins_over_this_one_eV": {"singlet": {"ωB97M-V": 0.37, "PBE0-D3(BJ)": 0.33, "r²SCAN-D4": 0.15, "B2GP-PLYP-D3(BJ)": 0.2, "note": "This is a mixture of spins (⟨S²⟩ is 1.00 in ωB97M-V), so the pure singlet's gap may differ much. It's probably about twice as large."}}, "starts_relaxed": {"by DFT": 9}, "in_ωB97X-D3(BJ)": {"parts": [{"part": "Nb", "count": 1, "Hirshfeld_charge_e": 1.07, "Hirshfeld_spin": 2.19}, {"part": "S", "count": 1, "distances_Å": {"Nb–S": 2.069}, "Hirshfeld_charge_e": -0.07, "Hirshfeld_spin": -0.19}], "zero_point_energy_eV": 0.039, "harmonic_wavenumbers_cm⁻¹": "636", "atoms_Å": "Nb 0.000 0.000 0.000; S -2.054 0.087 -0.230"}}, {"species": "NbS⁻", "spin": "triplet", "⟨S²⟩_in_ωB97M-V": 2.29, "spins_relaxed": ["singlet", "triplet", "quintet"], "electronic_energies_of_other_low_spins_over_this_one_eV": {"quintet": {"ωB97M-V": 0.31, "PBE0-D3(BJ)": 0.09, "r²SCAN-D4": -0.02, "B2GP-PLYP-D3(BJ)": 0.29}, "singlet": {"ωB97M-V": 0.46, "PBE0-D3(BJ)": 0.42, "r²SCAN-D4": 0.25, "B2GP-PLYP-D3(BJ)": 0.34, "note": "This is a mixture of spins (⟨S²⟩ is 1.03 in ωB97M-V), so the pure singlet's gap may differ much. It's probably about twice as large."}}, "starts_relaxed": {"by DFT": 12}, "in_ωB97X-D3(BJ)": {"parts": [{"part": "Nb", "count": 1, "Hirshfeld_charge_e": -0.42, "Hirshfeld_spin": 2.06}, {"part": "S", "count": 1, "distances_Å": {"Nb–S": 2.164}, "Hirshfeld_charge_e": -0.58, "Hirshfeld_spin": -0.06}], "zero_point_energy_eV": 0.033, "harmonic_wavenumbers_cm⁻¹": "530", "atoms_Å": "Nb 0.000 0.000 0.000; S -2.149 0.091 -0.241"}}], "notes_on_the_results": {"doubts": ["ωB97M-V is 0.58 eV from CCSD(T) for e⁻ + NbS → Nb⁺ + S⁻ + e⁻ (and over 0.35 eV for 2 more thresholds), so the main value is unsure.", "CCSD(T) is unsure, since its triples move it by 0.70 eV for e⁻ + NbS → Nb⁺ + S + 2 e⁻ (and over 0.6 eV for 3 more thresholds).", "In the reference determinant of B2GP-PLYP-D3(BJ), NbS⁺ is a mixture of spins (⟨S²⟩ is 2.17, against 2.00 for a pure triplet), which makes B2GP-PLYP-D3(BJ) less sure.", "The methods disagree on the spin of NbS⁻: the quintet is lower in r²SCAN-D4, by up to 0.02 eV. The relaxed NbS⁻ is taken as the triplet in every method.", "In ωB97M-V, NbS⁻ is a mixture of spins (⟨S²⟩ is 2.29, against 2.00 for a pure triplet), and no energy is corrected for that.", "In the reference determinant of B2GP-PLYP-D3(BJ), NbS⁺ at the neutral's structure is a mixture of spins (⟨S²⟩ is 2.24, against 2.00 for a pure triplet), which makes B2GP-PLYP-D3(BJ) less sure.", "In ωB97M-V, NbS⁻ at the neutral's structure is a mixture of spins (⟨S²⟩ is 2.25, against 2.00 for a pure triplet), and no energy is corrected for that."]}, "run_times": ["search over shapes, conformers and spins, with the learned potential OrbMol-v2 (2 atoms): 9 s on 4 vCPUs (AMD EPYC).", "ωB97X-D3(BJ) relaxations of a neutral species, with its vibrations, and its single points in four functionals and with spin–orbit coupling, and its ions at that structure, its Hartree–Fock orbitals and its dipole in small fields, in PySCF, 3 runs (1 to 2 atoms): 23 to 240 s each on 4 vCPUs (AMD EPYC).", "CCSD(T) in a quadruple-zeta basis, in PySCF, 9 runs (1 to 2 atoms): 6 to 278 s each on 4 vCPUs (AMD EPYC, Intel Xeon).", "ωB97X-D3(BJ) relaxations of a cation, with its vibrations, and its single points in four functionals and with spin–orbit coupling, in PySCF, 3 runs (1 to 2 atoms): 10 to 176 s each on 4 vCPUs (AMD EPYC).", "ωB97X-D3(BJ) relaxations of an anion, with its vibrations, and its single points in four functionals and with spin–orbit coupling, in PySCF, 3 runs (1 to 2 atoms): 16 to 321 s each on 4 vCPUs (AMD EPYC)."]}